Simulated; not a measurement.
{"material": "amorphous Zr₄₁Ca₂₇Hf₂₃Cu₉", "family": "amorphous metals", "design": {"base": "Zr", "second": "Cu", "second_percent": 9, "third": "Ca", "third_percent": 27, "fourth": "Hf", "fourth_percent": 23}, "nominal_atomic_percent": {"Ca": 27.0, "Cu": 9.0, "Hf": 23.0, "Zr": 41.0}, "method": "One cell of this glass, which learned potentials quenched from the melt and DFT then relaxed. One cell's values scatter about the glass's. So fast a quench leaves more disorder than a real glass has, and the composition may really crystallise or unmix. VASP then calculated the cells in r²SCAN at one k-point, without spin. A cell counts as relaxed if no force is over 0.15 eV/Å. For the moduli, our DFT code relaxed the atoms of this cell further, to a tolerance of 0.01 eV/Å, in r²SCAN at one k-point, at VASP's volume and with spin treated as in VASP. No atom moved by more than 0.15 Å. Our DFT code then relaxed the atoms again under each of six strains, at ±1%. A cell gives no moduli if an atom then moves by over 0.15 Å. One k-point is coarse for a metal, so a finer mesh could move the moduli either way. The moduli are Voigt's averages, an upper bound. Neighbours are counted within the mean of their solid-angle shells, and their means are over the atoms. The mean bond length averages each kind of bond's median. The formation energy is from the elements' crystals and molecules, whose runs had their own cutoff and k-meshes, with no correction.", "check_against_measurements": {"summary": "Against measurements on amorphous metals, this method's mean error, and its root-mean-square error in a change, were: density 3% high and 9% (31 cases); Young's modulus 9% low and 17% (58 cases, and 2 with no value). Over amorphous materials of all sorts, they were 1% high and 2% for 50 bond lengths, and 1% high and 13% for 53 coordination numbers. No formation energy or thermal conductivity was compared. Magnetisations were compared almost only for alloys rich in Fe, Co and Ni. The spins start parallel, so a dilute alloy can keep a moment here and really be no ferromagnet, as Co₄₅Y₅₅ did, with 0.12 T. Moduli for which DFT relaxed the atoms under strain, as here, weren't compared with measurements. In those that were, a learned potential proposed how the atoms shift, which relaxes them less fully, and so gives stiffer values. So this record's method is probably further below measured moduli, on average, than that comparison shows.", "properties": {"density": {"bar": "missed, with an error in a change of 9%, against a bar of 5.5% and 80% for predicting no change", "least_change_taken_as_resolved": "10%"}, "Young's modulus": {"bar": "unchecked", "least_change_taken_as_resolved": "22%"}}}, "caution": "Some of these results are doubtful; see the notes after them.", "atoms_in_the_cell": {"Ca": 27, "Cu": 10, "Hf": 23, "Zr": 41}, "density_g_per_cm3": 6.04, "youngs_modulus_gpa": 39.219, "mean_coordination": 11.842, "mean_bond_length_angstrom": 3.301, "formation_energy_ev_per_atom": 0.2, "bulk_modulus_gpa": 50.362, "shear_modulus_gpa": 14.311, "failures": [], "structure_from_the_learned_potential": {"cubic_cell_side_angstrom": 13.885, "positions_angstrom": {"Ca": [[3.678, 12.745, 9.007], [5.875, 4.251, 11.865], [7.556, 13.434, 7.128], [7.92, 1.069, 13.249], [9.051, 3.101, 6.109], [11.466, 4.392, 8.455], [4.65, 7.18, 9.793], [6.402, 2.281, 9.122], [5.8, 10.004, 7.622], [4.44, 0.487, 12.497], [11.642, 2.866, 0.806], [8.008, 5.78, 8.81], [11.334, 7.404, 10.703], [10.573, 6.381, 0.242], [2.726, 7.754, 6.647], [9.643, 3.81, 11.63], [10.317, 13.342, 1.129], [5.324, 4.948, 6.34], [13.401, 12.493, 1.503], [10.075, 0.986, 9.483], [4.25, 10.203, 11.381], [6.997, 12.465, 10.334], [8.838, 9.26, 9.02], [7.424, 7.805, 12.687], [10.131, 11.842, 11.39], [10.521, 9.765, 0.381], [6.446, 11.396, 0.103]], "Cu": [[10.356, 0.384, 6.555], [4.567, 7.598, 12.819], [2.866, 9.903, 8.567], [10.389, 7.084, 7.716], [10.958, 0.891, 12.374], [1.756, 10.774, 1.458], [5.92, 2.821, 0.941], [4.803, 13.419, 6.625], [7.739, 12.895, 2.089], [12.247, 4.88, 11.9]], "Hf": [[3.673, 1.774, 7.71], [2.072, 3.073, 5.525], [4.967, 8.502, 1.483], [11.335, 9.316, 6.5], [11.68, 6.264, 5.507], [1.145, 3.333, 2.282], [3.314, 3.255, 0.103], [0.318, 0.866, 3.962], [8.134, 10.196, 2.706], [4.422, 6.299, 3.44], [13.308, 7.716, 7.87], [0.898, 2.491, 8.419], [1.397, 5.84, 4.214], [5.598, 0.493, 2.279], [1.335, 13.609, 6.632], [2.594, 8.815, 3.42], [13.04, 3.747, 4.498], [8.159, 4.196, 0.923], [3.51, 11.11, 5.677], [1.414, 0.431, 10.704], [1.119, 11.614, 4.157], [12.391, 10.297, 9.478], [4.074, 3.115, 3.063]], "Zr": [[2.315, 6.196, 1.23], [5.425, 5.631, 0.752], [5.734, 9.045, 4.364], [8.591, 10.118, 5.517], [2.629, 0.354, 1.64], [12.945, 2.255, 11.004], [12.476, 12.696, 5.541], [0.415, 10.598, 7.119], [9.956, 4.776, 3.39], [11.301, 10.737, 3.632], [3.447, 0.189, 4.44], [8.508, 6.85, 5.412], [2.732, 3.066, 10.781], [11.154, 1.423, 3.954], [2.236, 8.847, 13.536], [13.628, 8.553, 4.766], [0.444, 5.274, 10.079], [9.283, 12.926, 4.359], [10.55, 8.057, 3.448], [13.513, 10.055, 12.611], [6.297, 12.174, 4.45], [0.287, 5.088, 6.954], [10.286, 11.876, 7.687], [1.88, 12.262, 13.09], [13.862, 7.01, 13.036], [5.851, 1.773, 5.161], [12.931, 5.86, 2.375], [13.034, 13.01, 11.893], [12.641, 1.633, 6.565], [13.706, 8.8, 1.757], [4.009, 11.517, 2.648], [8.328, 1.773, 2.96], [6.888, 4.329, 3.519], [1.226, 8.331, 10.459], [0.631, 4.061, 13.054], [13.044, 13.302, 8.779], [2.728, 5.871, 12.109], [7.562, 7.041, 2.42], [0.739, 1.239, 13.602], [1.113, 11.329, 10.213], [2.9, 4.649, 8.328]]}}, "structure_relaxed_by_dft": {"cubic_cell_side_angstrom": 13.802, "positions_angstrom": {"Ca": [[3.674, 12.478, 8.824], [5.954, 4.258, 11.818], [7.345, 13.471, 6.949], [7.85, 1.093, 13.158], [8.862, 3.271, 6.201], [11.345, 4.419, 8.351], [4.577, 7.082, 9.8], [6.312, 2.478, 8.982], [5.836, 9.769, 7.629], [4.473, 0.461, 12.257], [11.619, 2.825, 0.634], [7.989, 6.012, 8.777], [11.392, 7.331, 10.619], [10.432, 6.314, 0.178], [2.708, 7.703, 6.655], [9.528, 3.815, 11.519], [10.2, 13.366, 1.143], [5.316, 5.268, 6.379], [13.245, 12.328, 1.416], [9.941, 1.029, 9.364], [4.285, 10.113, 11.352], [7.009, 12.441, 10.194], [8.961, 9.382, 9.06], [7.4, 7.845, 12.51], [10.123, 11.935, 11.389], [10.385, 9.705, 0.322], [6.432, 11.39, 0.062]], "Cu": [[10.022, 0.569, 6.29], [4.568, 7.508, 12.784], [2.864, 9.724, 8.595], [10.416, 7.281, 7.59], [10.958, 0.92, 12.245], [1.713, 10.658, 1.464], [5.888, 2.696, 0.97], [4.639, 13.354, 6.393], [7.664, 12.692, 2.208], [12.146, 4.786, 11.873]], "Hf": [[3.506, 1.649, 7.796], [2.081, 3.003, 5.512], [5.009, 8.475, 1.544], [11.431, 9.475, 6.476], [11.701, 6.286, 5.45], [1.098, 3.274, 2.227], [3.332, 3.144, 0.074], [0.209, 0.809, 3.81], [8.02, 9.95, 2.723], [4.32, 6.174, 3.426], [13.304, 7.84, 7.859], [0.828, 2.507, 8.31], [1.289, 5.818, 4.208], [5.576, 0.437, 2.407], [1.27, 13.674, 6.463], [2.623, 8.724, 3.489], [13.034, 3.716, 4.668], [8.172, 3.987, 1.089], [3.545, 10.966, 5.614], [1.489, 0.531, 10.583], [1.162, 11.56, 4.072], [12.299, 10.359, 9.401], [3.991, 3.087, 2.947]], "Zr": [[2.318, 5.983, 1.285], [5.376, 5.555, 0.756], [5.765, 8.729, 4.454], [8.667, 9.976, 5.527], [2.657, 0.268, 1.528], [12.845, 2.245, 10.729], [12.399, 12.501, 5.496], [0.587, 10.588, 7.128], [9.809, 4.888, 3.521], [11.192, 10.628, 3.479], [3.233, 0.269, 4.228], [8.434, 6.876, 5.332], [2.861, 3.081, 10.658], [10.999, 1.742, 3.803], [2.279, 8.713, 13.524], [13.651, 8.616, 4.784], [0.476, 5.236, 10.08], [9.343, 12.759, 4.317], [10.621, 8.043, 3.486], [13.404, 9.949, 12.555], [6.298, 11.834, 4.424], [0.259, 5.137, 6.999], [10.217, 11.999, 7.587], [1.939, 12.101, 13.041], [13.797, 6.839, 13.163], [5.39, 2.038, 5.337], [12.714, 5.625, 2.39], [13.051, 12.971, 11.797], [12.449, 1.527, 6.515], [13.724, 8.6, 1.809], [4.005, 11.362, 2.579], [8.157, 1.702, 3.268], [6.784, 4.365, 3.607], [1.302, 8.214, 10.483], [0.64, 3.816, 12.816], [13.016, 13.329, 8.712], [2.732, 5.738, 12.137], [7.588, 6.914, 2.252], [0.71, 1.132, 13.548], [1.116, 11.191, 10.226], [2.933, 4.606, 8.255]]}}, "notes_on_the_results": {"known_limit": "A later test found that the cells of amorphous Zr₄₁Ca₂₇Hf₂₃Cu₉ have partly unmixed. On average, Ca is 48% of the atoms in a cell's richer half and 10% in the other, where a random mix would give about 34% and 20%. The means over the cells may therefore depend on their size, and needn't be a uniform film's. The mean bond length averages each kind of bond's median length, by their numbers. So it isn't a true mean, and can't show a tail of long bonds."}, "run_times": ["melt and quench on the learned potential PET-MAD-S 1.6, 2 runs (99 to 101 atoms): 9,369 to 9,738 s each on 4 vCPUs (AMD EPYC).", "tight r²SCAN relaxation in our DFT code, 6 runs (99 to 101 atoms): 113 to 335 s each on 16 vCPUs (AMD EPYC, Intel Xeon).", "r²SCAN relaxations in our DFT code at a strain of each sign, 23 runs (99 to 101 atoms): 136 to 693 s each on 16 vCPUs (AMD EPYC, Intel Xeon)."]}